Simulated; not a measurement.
{"title": "On CaF₂(111), SiCl₂(CH₃)₂ hands one Cl to one Ca atom, and leaves with one of the surface's halogen atoms", "sort": "barrier of a ligand exchange", "process": "A model of a step in thermal atomic layer etching. Materials and reagents are varied systematically, so this pair needn't be a known or workable etch.", "equation": "F* + SiCl₂(CH₃)₂ → Cl* + SiFCl(CH₃)₂", "notation": "A star marks what is bound to the surface. Each gas is the one written molecule, though some would condense or form dimers, as those of Al and Ga do strongly.", "surface": "CaF₂(111). The reacting atom is one of the top Ca atoms, chosen for its low coordination. It starts with 7 F as neighbours, of which no F is terminal. Only paths that hand the ligand to that atom were searched.", "series": [{"series": "On fluorides and fluorinated surfaces, SiCl₂(CH₃)₂ hands one Cl to a metal atom, and leaves with one of the surface's halogen atoms", "what_changes": "the surface", "here": "CaF₂(111)"}, {"series": "On the (111) face of a fluorite difluoride, SiCl₂(CH₃)₂ hands one Cl to a metal atom, and leaves with one of the surface's halogen atoms", "what_changes": "the compound", "here": "CaF₂"}, {"series": "On CaF₂(111), a reagent hands one Cl to one Ca atom, and leaves with one of the surface's halogen atoms", "what_changes": "the reagent", "here": "SiCl₂(CH₃)₂"}, {"series": "On CaF₂(111), a compound of Si hands one Cl to one Ca atom, and leaves with one of the surface's halogen atoms", "what_changes": "the ligands that stay", "here": "SiCl₂(CH₃)₂"}], "method": {"slab": "The slab was cut from the crystal, at r²SCAN+rVV10's lattice, as a stoichiometric and nonpolar one whose ending the learned potential PET-MAD chose. Both its sides were relaxed in r²SCAN+rVV10 before its lowest atoms were held. For this record DFT relaxed all but the 24 held atoms of the slab's 108 (Ca₃₆F₇₂), in a periodic cell of 13.27 by 13.27 Å at 60° (1.52 nm²) that is 27.5 Å high.", "dft": "Plane-wave PAW DFT, with a cutoff of 570 eV (around which the plane waves fade out), the Γ point alone, Gaussian smearing of 0.02 eV and a dipole correction. Each gas is one molecule in a box, at the same cutoff. Structures were converged on r²SCAN+rVV10's own forces, to 0.03 eV/Å unless a doubt says otherwise, by our optimiser, in which a learned potential only chooses the next point. Each energy is then a single point with a search for lower electronic states, magnetic ones included. The values in HSE06-D3(BJ), rev-vdW-DF2, RPBE and ωB97M-V are such single points on r²SCAN+rVV10's structures, and not those methods' own minima or saddles. RPBE has no dispersion term, so can put a state that dispersion binds, as it does a large adsorbed molecule, far too high.", "search": "Paths were searched with the potential PET-MAD (PET-MAD-S 1.6, learned from r²SCAN without spin), with D3(BJ) added. From 32 choices of reacting atoms it relaxed 320 poses with the bonds half made, tried to climb from 48 of them to saddles, and drove the bonds from 30 other starts, and found 14 paths, repeats included. The choices were of these sorts: Si goes to a bridging F of the same Ca atom; Si goes to a bridging F that isn't bonded to that Ca atom. 3 of the lowest paths were then tried in the DFT run that was kept. The record gives one that runs downhill from the gas if there is one, and otherwise the lowest, preferring those without side reactions. Each saddle has a negative curvature in DFT, and was followed down on both sides. A lower path, or another reaction altogether, may exist. Any barrier between the gas and the path's start wasn't searched for in DFT. Where a path's products lie above its saddle, it was ranked mostly by their energy in the potential. The potential also searched for deeper bound states, from about 30 starts in which the ligand had already passed. In r²SCAN+rVV10, none had a rise to the products over 0.1 eV above the path's largest.", "zero_point_terms": "They are harmonic, from the vibrations of 15 atoms at and around the reacting bonds, with all the others held.", "warnings": "The optimiser's points go through the program's interface for dynamics, which can warn of a trajectory's energy whenever the search jumps to an unrelated structure. A real change of electronic state at a given structure shows against its single point, and is then listed as a doubt."}, "known_errors": ["This sort missed our check against the temperatures at which chlorosilanes begin to exchange Cl for F on fluoride powders, which tests only an order. Over 14 cases, the path's highest point over the free reagent in r²SCAN+rVV10 put 16 of 22 like pairs (73%) in the measured order, where the mark was 75% and chance gives 50%. No other reagent or sort of surface was tested. Si(CH₃)₄, which doesn't react, lay above SiCl₄ on 5 of the 5 fluorides that have both values, where the mark was 5 of 6. No single step's measured barrier was found.", "A search with twice the effort and another seed led DFT to a highest saddle or a product over 0.1 eV lower in 8 of 28 repeated cases (by up to 1.19 eV), and to another sort of outcome in 3. On bare oxides alone, it found a lower one in 4 of 7. A finer k-mesh changed 14 cases' energies by 0.003 eV on average (0.4% of their mean size), and by at most 0.01.", "Molecules and crystals passed our check of the changes between like cases, against measured or tabulated enthalpies, which include the vibrations that these energies lack. r²SCAN+rVV10's mean errors, with their shares of the enthalpies' mean size, were 0.17 eV (5%) for 19 sublimations of halides, 0.10 eV (9%) for 13 gaseous dimers and adducts, 0.31 eV (33%) for 9 gas reactions that each exchange two to four F for Cl (half of it from InF₃ alone) and 0.33 eV (35%) for 4 reactions that form gaseous acetylacetonates. In the first two groups its values mostly lie above the enthalpies. On r²SCAN+rVV10's structures the four shares were 4, 8, 50 and 52% in HSE06-D3(BJ); 11, 10, 39 and 46% in rev-vdW-DF2; 43, 42, 41 and 53% in RPBE; 4, 5, 35 and 24% in ωB97M-V.", "Energies are electronic ones, extrapolated to no smearing, with no zero-point, thermal or entropy terms and no spin–orbit coupling. They hold for this slab and coverage, and the slab's size wasn't varied for this case."], "doubts": ["Some of these results are doubtful; see the notes after them."], "reacting_bonds": {"site_and_mechanism": "Si goes to a bridging F of the same Ca atom", "bonds_to_form": ["Cl110–Ca16", "Si109–F86"], "bonds_to_break": ["Si109–Cl110"], "bonds_free_to_break_or_stay": ["F86–Ca16"]}, "outcome": "Two saddles were found on the path. The step's largest rise is from the path's end to the products apart.", "values": [{"quantity": "barrier", "definition": "The energy of saddle 1 less that of the path's start. It's the path's largest rise from a minimum to a later saddle.", "eV": {"r²SCAN+rVV10": 0.46, "HSE06-D3(BJ)": 0.45, "rev-vdW-DF2": 0.55, "RPBE": 0.86, "ωB97M-V": 0.52}, "agreement": "The slab's 4 methods with dispersion span 0.10 eV, or 22% of r²SCAN+rVV10's value.", "zero_point_term_to_add_eV": {"r²SCAN+rVV10": 0.02}}, {"quantity": "saddle's energy from the gas", "definition": "The energy of saddle 1 less that of the reactants apart. It's negative where the saddle lies below the gas's level.", "eV": {"r²SCAN+rVV10": -0.02, "HSE06-D3(BJ)": -0.14, "rev-vdW-DF2": 0.2, "RPBE": 1.21, "ωB97M-V": 0.05}, "agreement": "The slab's 4 methods with dispersion disagree on the sign, and span 0.34 eV.", "zero_point_term_to_add_eV": {"r²SCAN+rVV10": 0.04}}, {"quantity": "reverse barrier", "definition": "The energy of saddle 1 less that of the path's end. It's the largest such rise on the way back from the path's end. Each method takes its own largest such value, among the sound states that it calculated, so in HSE06-D3(BJ), rev-vdW-DF2 and RPBE it's from intermediate 2 to saddle 1.", "eV": {"r²SCAN+rVV10": 1.2, "HSE06-D3(BJ)": 1.19, "rev-vdW-DF2": 1.19, "RPBE": 1.58, "ωB97M-V": 1.25}, "agreement": "The slab's 4 methods with dispersion span 0.06 eV, or 5% of r²SCAN+rVV10's value.", "zero_point_term_to_add_eV": {"r²SCAN+rVV10": 0.0}}, {"quantity": "largest rise", "definition": "Each method's own largest rise from one state to a later one, between the reactants and the products, among the states that it calculated. In r²SCAN+rVV10 it's from the path's end to the products apart.", "eV": {"r²SCAN+rVV10": 0.56, "HSE06-D3(BJ)": 0.63, "rev-vdW-DF2": 0.55, "RPBE": 1.21, "ωB97M-V": 0.54}, "agreement": "The slab's 4 methods with dispersion span 0.09 eV, or 16% of r²SCAN+rVV10's value.", "zero_point_term_to_add_eV": {"r²SCAN+rVV10": -0.03}}, {"quantity": "adsorption energy", "definition": "The energy of the path's start less that of the reactants apart. It's negative where the gas binds, before it reacts. Only places near the reacting sites were searched.", "eV": {"r²SCAN+rVV10": -0.48, "HSE06-D3(BJ)": -0.59, "rev-vdW-DF2": -0.36, "RPBE": 0.35, "ωB97M-V": -0.47}, "agreement": "The slab's 4 methods with dispersion agree on the sign, and span 0.23 eV, or 48% of r²SCAN+rVV10's value. RPBE, without dispersion, has the opposite sign to r²SCAN+rVV10.", "zero_point_term_to_add_eV": {"r²SCAN+rVV10": 0.03}}, {"quantity": "reaction energy", "definition": "The energy of the products apart less that of the reactants apart. It's negative where the step releases energy. The surface after was relaxed from this path's end, and may not be in its lowest form.", "eV": {"r²SCAN+rVV10": -0.66, "HSE06-D3(BJ)": -0.7, "rev-vdW-DF2": -0.54, "RPBE": -0.4, "ωB97M-V": -0.66}, "agreement": "The slab's 4 methods with dispersion agree on the sign, and span 0.16 eV, or 24% of r²SCAN+rVV10's value. RPBE, without dispersion, has the same sign as r²SCAN+rVV10.", "zero_point_term_to_add_eV": {"r²SCAN+rVV10": 0.01}}, {"quantity": "reaction energy before anything leaves", "definition": "The energy of the path's end less that of the reactants apart.", "eV": {"r²SCAN+rVV10": -1.22, "HSE06-D3(BJ)": -1.31, "rev-vdW-DF2": -0.94, "RPBE": -0.06, "ωB97M-V": -1.2}, "agreement": "The slab's 4 methods with dispersion agree on the sign, and span 0.37 eV, or 30% of r²SCAN+rVV10's value. RPBE, without dispersion, has the same sign as r²SCAN+rVV10.", "zero_point_term_to_add_eV": {"r²SCAN+rVV10": 0.04}}, {"quantity": "desorption energy of what leaves", "definition": "The energy of the products apart less that of the path's end. It includes the surface's relaxation afterwards, and no barrier to it was searched for.", "eV": {"r²SCAN+rVV10": 0.56, "HSE06-D3(BJ)": 0.61, "rev-vdW-DF2": 0.4, "RPBE": -0.34, "ωB97M-V": 0.54}, "agreement": "The slab's 4 methods with dispersion agree on the sign, and span 0.21 eV, or 37% of r²SCAN+rVV10's value. RPBE, without dispersion, has the opposite sign to r²SCAN+rVV10.", "zero_point_term_to_add_eV": {"r²SCAN+rVV10": -0.03}}], "rate_constants": {"about": "log₁₀ of rates in s⁻¹ over one saddle at one site, by harmonic transition-state theory. Each takes its method's energies, and r²SCAN+rVV10's quantum vibrations of the atoms that the zero-point terms cover, with those under 50 cm⁻¹ raised to that. The spread is that of the methods with dispersion. It isn't the whole error, since tunnelling, other paths, anharmonic motion and the other atoms' entropy are left out. None is given where a barrier is too low for the theory, or from a molecule that the method binds by under 3kT. They haven't been checked against measurements, and aren't rates of growth or etching.", "tables": [{"of": "From the gas over saddle 1. It's for a free site and an ideal gas at 1 Torr, and holds while adsorbed molecules mostly desorb again. None is given where they would mostly fill the site.", "rates": [{"celsius": 150, "log10_per_second": {"r²SCAN+rVV10": -0.8, "HSE06-D3(BJ)": 0.6, "rev-vdW-DF2": -3.4, "RPBE": -15.5, "ωB97M-V": -1.6}, "spread_in_decades": 4.0}, {"celsius": 250, "log10_per_second": {"r²SCAN+rVV10": -0.7, "HSE06-D3(BJ)": 0.5, "rev-vdW-DF2": -2.8, "RPBE": -12.5, "ωB97M-V": -1.3}, "spread_in_decades": 3.3}, {"celsius": 350, "log10_per_second": {"r²SCAN+rVV10": -0.5, "HSE06-D3(BJ)": 0.4, "rev-vdW-DF2": -2.3, "RPBE": -10.5, "ωB97M-V": -1.1}, "spread_in_decades": 2.7}]}, {"of": "From the path's start over saddle 1. The molecule can desorb instead, so this doesn't rank gases by how readily they react.", "rates": [{"celsius": 150, "log10_per_second": {"r²SCAN+rVV10": 6.0, "HSE06-D3(BJ)": 6.1, "rev-vdW-DF2": 4.9, "RPBE": null, "ωB97M-V": 5.3}, "spread_in_decades": 1.2}, {"celsius": 250, "log10_per_second": {"r²SCAN+rVV10": 7.1, "HSE06-D3(BJ)": 7.1, "rev-vdW-DF2": 6.2, "RPBE": null, "ωB97M-V": 6.5}, "spread_in_decades": 0.9}, {"celsius": 350, "log10_per_second": {"r²SCAN+rVV10": 7.8, "HSE06-D3(BJ)": 7.9, "rev-vdW-DF2": 7.1, "RPBE": null, "ωB97M-V": 7.3}, "spread_in_decades": 0.8}]}, {"of": "Backwards from the path's end over saddle 1. The molecule can desorb instead, so this doesn't rank gases by how readily they react. In rev-vdW-DF2 another of the path's rises is larger, so there the step can be slower than this.", "rates": [{"celsius": 150, "log10_per_second": {"r²SCAN+rVV10": -2.6, "HSE06-D3(BJ)": -2.2, "rev-vdW-DF2": -1.8, "RPBE": null, "ωB97M-V": -3.2}, "spread_in_decades": 1.4}, {"celsius": 250, "log10_per_second": {"r²SCAN+rVV10": 0.1, "HSE06-D3(BJ)": 0.4, "rev-vdW-DF2": 0.7, "RPBE": null, "ωB97M-V": -0.4}, "spread_in_decades": 1.1}, {"celsius": 350, "log10_per_second": {"r²SCAN+rVV10": 1.9, "HSE06-D3(BJ)": 2.2, "rev-vdW-DF2": 2.5, "RPBE": null, "ωB97M-V": 1.6}, "spread_in_decades": 0.9}]}]}, "notes": ["Where two minima follow each other on the path, the saddle between them wasn't located. They can differ in conformation or in bonding.", "The first search's path had its top at +0.17 eV from the reactants apart in r²SCAN+rVV10, and a saddle at which none of the step's bonds was clearly changing. So the search was repeated from another seed. This record gives the second path. The first's reaction energy is -0.66 eV."], "states": {"about": "All of these are r²SCAN+rVV10's, unless a key names another method. An atom's number is its place in the cell, and a bonded neighbour is any atom within about 1.3 times the sum of the covalent radii, which at a saddle can be a mere contact. Energies count from the surface before the step, with any arriving gas far away. An imaginary wavenumber is from DFT's curvature along a direction that the optimiser's model gave, so its size is a lower limit. A slab's gap and edges are those of the whole thin slab at its k-points, surface states and underside included, so they aren't the material's own. Where a molecule has no bound empty level, its LUMO is a state of its box. The dipole is the whole cell's, and is positive where its positive end is on top.", "in_order": [{"state": "the surface before the step", "is": "a minimum", "lengths_Å": {"F86–Ca16": 2.35}, "bonded_neighbours_Å": {"Ca16": "F64 2.33, F96 2.35, F65 2.35, F86 2.35, F84 2.35, F67 2.35, F87 2.35", "F86": "Ca16 2.35, Ca22 2.35, Ca31 2.35"}, "bader_charges_e": {"Ca16": 1.7, "F86": -0.85}, "gap_eV": {"r²SCAN+rVV10": 7.54, "HSE06-D3(BJ)": 8.63}, "band_edges_from_the_vacuum_eV": {"r²SCAN+rVV10": {"highest_filled": -8.5, "lowest_empty": -0.96}, "HSE06-D3(BJ)": {"highest_filled": -9.56, "lowest_empty": -0.93}}, "dipole_e_Å": 0.03}, {"state": "the arriving gas", "is": "a molecule of SiC₂H₆Cl₂", "lengths_Å": {"Si109–Cl110": 2.06}, "bonded_neighbours_Å": {"Si109": "C112 1.85, C116 1.85, Cl110 2.06, Cl111 2.06", "Cl110": "Si109 2.06"}, "bader_charges_e": {"Si109": 2.97, "Cl110": -0.79}, "homo_lumo_gap_eV": {"r²SCAN+rVV10": 7.34, "HSE06-D3(BJ)": 7.61}}, {"state": "the path's start", "is": "a minimum", "energy_eV": -0.48, "lengths_Å": {"Cl110–Ca16": 4.93, "Si109–F86": 3.1, "Si109–Cl110": 2.07, "F86–Ca16": 2.32}, "bonded_neighbours_Å": {"Ca16": "F64 2.31, F86 2.32, F84 2.33, F65 2.35, F67 2.35, F96 2.36, F87 2.36", "F86": "Ca16 2.32, Ca22 2.35, Ca31 2.35", "Si109": "C116 1.85, C112 1.85, Cl110 2.07, Cl111 2.07", "Cl110": "Si109 2.07, Ca22 3.17"}, "bader_charges_e": {"Ca16": 1.69, "F86": -0.85, "Si109": 2.96, "Cl110": -0.79, "sum over the atoms from the gas": 0.02}, "gap_eV": {"r²SCAN+rVV10": 6.96, "HSE06-D3(BJ)": 7.54}, "dipole_e_Å": 0.41, "other_bonds_since_the_reactants": "Ca22–Cl110 and Ca31–Cl111 formed"}, {"state": "saddle 1", "is": "a saddle", "energy_eV": -0.02, "lengths_Å": {"Cl110–Ca16": 4.53, "Si109–F86": 1.78, "Si109–Cl110": 2.23, "F86–Ca16": 2.72}, "angles_deg": {"Si109–Cl110–Ca16": 57, "F86–Ca16–Cl110": 32, "Cl110–Si109–F86": 82, "Ca16–F86–Si109": 115}, "imaginary_wavenumber_per_cm": 51, "bonded_neighbours_Å": {"Ca16": "F84 2.28, F67 2.31, F65 2.31, F96 2.31, F87 2.32, F64 2.33, F86 2.72", "F86": "Si109 1.78, Ca22 2.64, Ca31 2.64, Ca16 2.72", "Si109": "F86 1.78, C112 1.86, C116 1.88, Cl110 2.23, Cl111 2.23", "Cl110": "Si109 2.23, Ca22 2.86"}, "bader_charges_e": {"Ca16": 1.69, "F86": -0.9, "Si109": 2.98, "Cl110": -0.78}, "gap_eV": {"r²SCAN+rVV10": 5.72, "HSE06-D3(BJ)": 6.36}, "dipole_e_Å": -0.22, "other_bonds_since_the_reactants": "Ca22–Cl110 and Ca31–Cl111 formed"}, {"state": "intermediate 1", "is": "a minimum", "energy_eV": -0.19, "lengths_Å": {"Cl110–Ca16": 5.25, "Si109–F86": 1.69, "Si109–Cl110": 2.22, "F86–Ca16": 2.87}, "other_bonds_since_the_reactants": "Ca16–Cl111, Ca22–Cl110 and Ca31–Cl111 formed, and Ca31–F86 parted"}, {"state": "saddle 2", "is": "a saddle", "energy_eV": -0.14, "lengths_Å": {"Cl110–Ca16": 4.68, "Si109–F86": 1.7, "Si109–Cl110": 2.34, "F86–Ca16": 2.61}, "angles_deg": {"Si109–Cl110–Ca16": 53, "F86–Ca16–Cl110": 29, "Cl110–Si109–F86": 83, "Ca16–F86–Si109": 120}, "imaginary_wavenumber_per_cm": 28, "bonded_neighbours_Å": {"Ca16": "F96 2.26, F84 2.28, F64 2.30, F87 2.31, F67 2.32, F65 2.32, F86 2.61", "F86": "Si109 1.70, Ca31 2.58, Ca16 2.61", "Si109": "F86 1.70, C116 1.86, C112 1.86, Cl111 2.27, Cl110 2.34", "Cl110": "Si109 2.34, Ca22 2.79"}, "bader_charges_e": {"Ca16": 1.69, "F86": -0.91, "Si109": 2.98, "Cl110": -0.78}, "gap_eV": {"r²SCAN+rVV10": 5.78, "HSE06-D3(BJ)": 6.44}, "dipole_e_Å": -0.26, "other_bonds_since_the_reactants": "Ca22–Cl110 and Ca36–Cl111 formed, and Ca22–F86 parted"}, {"state": "intermediate 2", "is": "a minimum", "energy_eV": -1.2, "lengths_Å": {"Cl110–Ca16": 2.83, "Si109–F86": 1.62, "Si109–Cl110": 4.29, "F86–Ca16": 4.53}, "bonded_neighbours_Å": {"Ca16": "F96 2.29, F84 2.30, F87 2.32, F64 2.32, F67 2.35, F65 2.35, Cl110 2.83", "F86": "Si109 1.62, Ca36 2.42", "Si109": "F86 1.62, C116 1.84, C112 1.84, Cl111 2.05", "Cl110": "Ca16 2.83, Ca31 2.84, Ca22 2.85"}, "bader_charges_e": {"Ca16": 1.68, "F86": -0.88, "Si109": 3.07, "Cl110": -0.82}, "gap_eV": {"r²SCAN+rVV10": 6.6, "HSE06-D3(BJ)": 7.27}, "dipole_e_Å": -0.07, "other_bonds_since_the_reactants": "Ca22–Cl110, Ca31–Cl110 and Ca36–F86 formed, and Ca22–F86 and Ca31–F86 parted"}, {"state": "the path's end", "is": "a minimum", "energy_eV": -1.22, "lengths_Å": {"Cl110–Ca16": 2.81, "Si109–F86": 1.61, "Si109–Cl110": 4.16, "F86–Ca16": 5.3}, "bonded_neighbours_Å": {"Ca16": "F84 2.30, F87 2.31, F96 2.33, F64 2.33, F65 2.34, F67 2.35, Cl110 2.81", "F86": "Si109 1.61, Ca31 2.57", "Si109": "F86 1.61, C116 1.84, C112 1.85, Cl111 2.07", "Cl110": "Ca16 2.81, Ca22 2.82, Ca31 2.86"}, "bader_charges_e": {"Ca16": 1.68, "F86": -0.88, "Si109": 3.07, "Cl110": -0.82}, "gap_eV": {"r²SCAN+rVV10": 6.57, "HSE06-D3(BJ)": 7.19}, "dipole_e_Å": 0.23, "other_bonds_since_the_reactants": "Ca7–Cl111, Ca22–Cl110 and Ca31–Cl110 formed, and Ca22–F86 parted"}, {"state": "the surface after the step", "is": "a minimum", "lengths_Å": {"Cl110–Ca16": 2.81}, "bonded_neighbours_Å": {"Ca16": "F84 2.31, F96 2.32, F87 2.32, F64 2.34, F65 2.36, F67 2.36, Cl110 2.81", "Cl110": "Ca16 2.81, Ca22 2.81, Ca31 2.81"}, "bader_charges_e": {"Ca16": 1.68, "Cl110": -0.82}, "gap_eV": {"r²SCAN+rVV10": 6.49, "HSE06-D3(BJ)": 7.16}, "band_edges_from_the_vacuum_eV": {"r²SCAN+rVV10": {"highest_filled": -7.7, "lowest_empty": -1.21}, "HSE06-D3(BJ)": {"highest_filled": -8.34, "lowest_empty": -1.18}}, "dipole_e_Å": -0.22, "other_bonds_since_the_reactants": "Ca22–Cl110 and Ca31–Cl110 formed"}, {"state": "the leaving gas", "is": "a molecule of SiC₂H₆ClF", "lengths_Å": {"Si109–F86": 1.6}, "bonded_neighbours_Å": {"F86": "Si109 1.60", "Si109": "F86 1.60, C116 1.84, C112 1.84, Cl111 2.06"}, "bader_charges_e": {"F86": -0.87, "Si109": 3.08}, "homo_lumo_gap_eV": {"r²SCAN+rVV10": 7.42, "HSE06-D3(BJ)": 7.71}}]}, "structures": {"about": "Positions in Å of the reacting groups and the atoms that hold them, with the vacuum along +z. The minima and saddles are r²SCAN+rVV10's. The slab is periodic in its plane, so two bonded atoms may be printed a cell apart.", "the path's start": "Ca7 16.58 9.58 13.04; Ca16 9.96 9.59 13.02; Ca22 9.96 5.74 13.08; Ca31 6.63 7.66 13.08; Ca36 6.63 11.49 13.04; F64 9.95 9.58 10.70; F65 7.74 9.59 12.26; F67 11.07 7.66 12.26; F84 11.06 11.49 12.25; F86 8.87 7.70 13.81; F87 12.16 9.57 13.86; F96 8.84 11.49 13.87; Si109 8.82 7.63 16.90; Cl110 9.70 5.87 16.24; Cl111 6.85 7.66 16.24; C112 9.75 9.12 16.32; H113 9.11 9.80 15.77; H114 10.15 9.66 17.18; H115 10.60 8.84 15.70; C116 8.74 7.50 18.75; H117 8.17 6.62 19.05; H118 9.74 7.43 19.16; H119 8.25 8.39 19.16", "saddle 1": "Ca7 16.53 9.59 13.00; Ca16 10.01 9.68 13.06; Ca22 10.03 5.63 13.11; Ca31 6.50 7.68 13.12; Ca36 6.63 11.49 13.04; F64 9.97 9.60 10.74; F65 7.82 9.46 12.37; F67 10.91 7.67 12.37; F84 11.07 11.52 12.25; F86 8.82 7.61 14.37; F87 12.19 9.60 13.83; F96 8.85 11.53 13.82; Si109 8.89 7.72 16.15; Cl110 10.47 6.17 15.89; Cl111 6.75 8.27 15.91; C112 9.81 9.34 16.24; H113 9.24 10.16 15.81; H114 10.01 9.60 17.28; H115 10.79 9.27 15.75; C116 8.52 7.04 17.86; H117 7.98 6.10 17.80; H118 9.45 6.86 18.40; H119 7.89 7.75 18.41", "saddle 2": "Ca7 16.52 9.58 13.01; Ca16 10.00 9.72 13.02; Ca22 10.04 5.60 13.13; Ca31 6.49 7.69 13.02; Ca36 6.66 11.45 13.13; F64 9.97 9.60 10.72; F65 7.80 9.48 12.31; F67 10.88 7.66 12.39; F84 11.12 11.54 12.22; F86 8.67 7.93 14.39; F87 12.16 9.60 13.84; F96 8.93 11.58 13.71; Si109 8.67 7.99 16.09; Cl110 9.89 6.00 15.88; Cl111 7.46 9.90 15.87; C112 10.14 8.84 16.85; H113 9.88 9.79 17.29; H114 10.60 8.19 17.59; H115 10.90 9.01 16.08; C116 7.29 7.08 16.94; H117 6.69 6.58 16.18; H118 7.69 6.30 17.59; H119 6.65 7.76 17.49", "the path's end": "Ca7 16.55 9.59 13.07; Ca16 10.01 9.66 13.05; Ca22 10.00 5.66 13.06; Ca31 6.52 7.65 13.12; Ca36 6.65 11.49 13.02; F64 9.97 9.60 10.71; F65 7.79 9.50 12.31; F67 10.99 7.66 12.29; F84 11.08 11.53 12.24; F86 5.74 7.79 15.57; F87 12.19 9.61 13.82; F96 8.86 11.52 13.83; Si109 5.45 8.99 16.60; Cl110 8.91 7.67 14.70; Cl111 3.51 9.60 16.23; C112 6.63 10.40 16.38; H113 6.14 11.25 15.90; H114 7.01 10.74 17.35; H115 7.49 10.09 15.78; C116 5.49 8.23 18.28; H117 4.77 7.40 18.34; H118 6.49 7.83 18.48; H119 5.24 8.95 19.05"}, "notes_on_the_results": {"doubts": ["Another proposed path, which might be lower, came to nothing in DFT. The path has a hump, at which no saddle was found."]}, "run_times": ["search for a molecule's low forms with the learned potential OrbMol-v2, 2 runs (11 atoms): 19 s each on 8 vCPUs (AMD EPYC).", "search for the step's paths with the learned potential PET-MAD and D3(BJ), 2 runs (119 atoms): 6,446 to 7,455 s each on 16 vCPUs (AMD EPYC, Intel Xeon).", "r²SCAN+rVV10 relaxation, with the learned potential PET-MAD choosing the steps, 12 runs (108 to 119 atoms): 29 to 323 s each on 16 vCPUs (AMD EPYC, AMD EPYC 9755, Intel Xeon, Intel Xeon Platinum 8488C).", "r²SCAN+rVV10 single point, with a search for lower electronic states, 21 runs (108 to 119 atoms): 58 to 184 s each on 16 vCPUs (AMD EPYC, AMD EPYC 9755, Intel Xeon, Intel Xeon 6975P-C, Intel Xeon Platinum 8488C).", "r²SCAN+rVV10 relaxation of a molecule in the DFT code, with the learned potential PET-MAD choosing the steps, 4 runs (11 atoms): 19 to 47 s each on 8 vCPUs (AMD EPYC, AMD EPYC 9755).", "r²SCAN+rVV10 single point of a molecule in the DFT code, with a search for lower electronic states, 6 runs (11 atoms): 28 to 56 s each on 8 vCPUs (AMD EPYC, AMD EPYC 9755).", "r²SCAN+rVV10 search for saddles and their ends in the DFT code, with the learned potential PET-MAD choosing the steps, 2 runs (119 atoms): 2,237 to 5,543 s each on 16 vCPUs (AMD EPYC, Intel Xeon).", "rev-vdW-DF2 single point of a molecule in the DFT code, with a search for lower electronic states, 5 runs (11 atoms): 26 to 38 s each on 8 vCPUs (AMD EPYC, AMD EPYC 9755).", "RPBE single point of a molecule in the DFT code, with a search for lower electronic states, 5 runs (11 atoms): 13 to 16 s each on 8 vCPUs (AMD EPYC, AMD EPYC 9755).", "HSE06-D3(BJ) single point of a molecule in the DFT code, with a search for lower electronic states, 5 runs (11 atoms): 33 to 44 s each on 8 vCPUs (AMD EPYC, AMD EPYC 9755).", "ωB97M-V single point of a molecule in the DFT code, with a search for lower electronic states, 3 runs (11 atoms): 106 to 115 s each on 8 vCPUs (AMD EPYC, AMD EPYC 9755).", "rev-vdW-DF2 single point, with a search for lower electronic states, 2 runs (108 atoms): 33 to 65 s each on 16 vCPUs (AMD EPYC).", "RPBE single point, with a search for lower electronic states, 2 runs (108 atoms): 28 to 44 s each on 16 vCPUs (AMD EPYC, Intel Xeon).", "HSE06-D3(BJ) single point, with a search for lower electronic states (108 atoms): 13 s on one H100.", "ωB97M-V single point, with a search for lower electronic states (108 atoms): 35 s on one H200.", "rev-vdW-DF2 single points on 4 structures in the DFT code, with a search for lower electronic states (119 atoms): 390 s on 16 vCPUs (Intel Xeon).", "RPBE single points on 4 structures in the DFT code, with a search for lower electronic states (119 atoms): 157 s on 16 vCPUs (AMD EPYC).", "HSE06-D3(BJ) single points on 4 structures in the DFT code, with a search for lower electronic states (119 atoms): 84 s on one H100.", "ωB97M-V single points on 4 structures in the DFT code, with a search for lower electronic states (119 atoms): 168 s on one H100.", "r²SCAN+rVV10 force constants by finite differences in the DFT code, 11 runs (108 to 119 atoms): 233 to 1,828 s each on 16 vCPUs (AMD EPYC, AMD EPYC 9755, Intel Xeon, Intel Xeon 6975P-C).", "r²SCAN+rVV10 force constants by finite differences in the DFT code, 3 runs (11 atoms): 260 to 543 s each on 8 vCPUs (AMD EPYC, AMD EPYC 9755, Intel Xeon 6975P-C).", "rev-vdW-DF2 single points on 6 structures in the DFT code, with a search for lower electronic states (119 atoms): 714 s on 16 vCPUs (Intel Xeon 6975P-C).", "RPBE single points on 6 structures in the DFT code, with a search for lower electronic states (119 atoms): 481 s on 16 vCPUs (AMD EPYC 9755).", "HSE06-D3(BJ) single points on 6 structures in the DFT code, with a search for lower electronic states (119 atoms): 116 s on one H100.", "ωB97M-V single points on 6 structures in the DFT code, with a search for lower electronic states (119 atoms): 267 s on one H100.", "search for bound states with the learned potential PET-MAD and D3(BJ) (119 atoms): 307 s on 16 vCPUs (AMD EPYC).", "search for low forms with the learned potential PET-MAD and D3(BJ) (108 atoms): 1,207 s on 16 vCPUs (Intel Xeon).", "HSE06-D3(BJ) single point, with a search for lower electronic states (108 atoms): 501 s on 16 vCPUs (Intel Xeon).", "ωB97M-V single point, with a search for lower electronic states (108 atoms): 1,072 s on 16 vCPUs (AMD EPYC).", "r²SCAN+rVV10 relaxation of a molecule in the DFT code, with the learned potential OrbMol-v2 choosing the steps, 2 runs (11 atoms): 19 to 20 s each on 16 vCPUs (AMD EPYC).", "a run of the DFT code that needed more memory, 2 runs (11 atoms): 52 to 53 s each on 8 vCPUs (AMD EPYC).", "ωB97M-V single point of a molecule in the DFT code, with a search for lower electronic states, 2 runs (11 atoms): 19 to 21 s each on one H200."]}